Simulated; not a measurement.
{"formula": "BiMn2O5", "space_group": "Pbam", "property": "relaxed structure and ground state", "method": {"name": "revPBE+D3", "program": "dft", "in_general": "The crystal is relaxed with density functional theory in a plane-wave PAW code, using revPBE+D3, with spin. That is revPBE, a GGA functional, with the D3(BJ) correction for dispersion forces. DFT starts from a learned potential's guess (PET-MAD or PET-OMat) where that lies near the starting structure, and from the starting structure too where the guess goes far. A few collinear magnetic orders are tried wherever a moment survives, and the relaxation keeps the starting symmetry unless such an order lowers it. All this is at 0 K, for perfectly ordered crystals, without zero-point energy, spin–orbit coupling or a Hubbard U.", "caveats": ["Spin–orbit coupling, which is left out, may narrow or close this gap. In our tests on 266 insulators with bismuth, pooled over methods from PBE and r²SCAN to hybrids and G₀W₀, it took 0.45 eV off the gap in the median, and up to 1.7."]}, "caution": "Some of these results are doubtful; see the notes after them.", "values": {"volume_Å3_per_atom": 11.6, "density_g_per_cm3": 7.14, "formation_energy_eV_per_atom": -1.567, "band_gap_eV": 0.92, "least_direct_gap_eV": 0.94, "magnetic_order": "antiferromagnetic", "net_spin_moment_μB_per_formula_unit": 0.0, "largest_atomic_spin_moment_μB": 3.01}, "structure": {"cell": {"a": 7.506, "b": 8.605, "c": 5.748}, "sites": [["Bi", "4g", 0.1522, 0.3312, 0], ["Mn", "4e", 0, 0, 0.2603], ["Mn", "4h", 0.0965, 0.6478, 0.5], ["O", "4f", 0, 0.5, 0.2845], ["O", "4g", 0.1564, 0.0541, 0], ["O", "4h", 0.1485, 0.0715, 0.5], ["O", "8i", 0.1095, 0.7977, 0.2544]], "relaxed_in": "revPBE+D3", "starting_structure": "a measured one from the Crystallography Open Database", "before_relaxation": {"space_group": "Pbam", "cell": {"a": 7.54, "b": 8.534, "c": 5.766}, "sites": [["Bi", "4g", 0.1597, 0.3357, 0], ["Mn", "4e", 0, 0, 0.262], ["Mn", "4h", 0.093, 0.646, 0.5], ["O", "4f", 0, 0.5, 0.281], ["O", "4g", 0.147, 0.075, 0], ["O", "4h", 0.147, 0.082, 0.5], ["O", "8i", 0.114, 0.824, 0.25]]}}, "measured": ["Measured at an unlisted temperature: a = 7.540 Å, b = 8.534 Å and c = 5.766 Å (Niizeki and Wachi, Zeitschrift für Kristallographie 127, 173, 1968; COD 9008146). The relaxed volume is 0.1% larger. In the measured cell, the relaxed fractional coordinates put every atom within 0.23 Å of its measured place. One Mn atom's 5 nearest O in the measured crystal lie at a mean of 2.01 Å, and in the relaxed one the same atoms lie at a mean of 1.94 Å. Either the calculation or the measurement may be at fault, since published coordinates are often much less sure than the cell."], "notes_on_the_results": {"notes": ["Relaxed BiMn₂O₅: space group Pbam, 32 atoms in the primitive cell, 11.60 Å³ per atom, 7.14 g/cm³", "Neighbours: Bi has 8 O at 2.33 to 2.69 Å. Mn1 has 6 O (2 at 1.88, 2 at 1.93 and 2 at 1.96 Å) [MnO₆ octahedron, angles 80 to 97°]. Mn2 has 5 O (2 at 1.91, 2 at 1.92 and 1 at 2.02 Å) [MnO₅ square pyramid]. O1 and O2 have 2 Mn at 1.92 to 1.96 Å (100° apart) and 2 Bi at 2.38 to 2.47 Å. O3 has 3 Mn (2 at 1.88 and 1 at 2.02 Å). O4 has 2 Mn at 1.91 and 1.93 Å (125° apart) and 2 Bi at 2.33 and 2.69 Å. The shortest Mn–Mn distance is 2.76 Å, Bi–Mn 3.34 Å and Bi–Bi 3.70 Å.", "DFT ends in this structure both from the starting structure and from a learned potential's guess.", "Formation energy: −1.567 eV per atom, from rhombohedral Bi (space group R-3m), antiferromagnetic γ-Mn (space group I4/mmm, not its usual form) and O₂ molecules.", "D3's coefficients for Mn aren't steady in this crystal. As its lengths go from 85% to 102%, their change moves D3's energy by 9.0 meV per atom, by the program s-dftd3. In our tests of HSE06+D3, crystals in which it moved by over 8 meV per atom typically came out 2% larger in volume than in r²SCAN+rVV10, and others 3% smaller. So this cell and its energy may be false.", "Magnetism: antiferromagnetic, with no net moment. Spins are parallel out to 2.76 Å, and opposed in all of the Mn2–Mn2 pairs at 2.93 Å and in all of the Mn1–Mn1 pairs at 2.99 Å. The moments within atomic spheres, whose radii are about 0.4 of each atom's shortest bond and so grow with it, are Mn1 ±2.26; Mn2 ±3.01 and ±2.98 μB.", "This is the lowest state found from 50 collinear starts. On the structure relaxed from parallel spins, rougher runs with fewer k-points give the states these energies in meV per Mn, by the share of pairs that are opposed: this order (none of Mn1–Mn1 at 2.79 Å, all of Mn2–Mn2 at 2.94 Å, all of Mn1–Mn1 at 3.00 Å and all of Mn1–Mn2 at 3.60 Å), −49; all of Mn1–Mn1 at 2.79 Å, all of Mn2–Mn2 at 2.94 Å, none of Mn1–Mn1 at 3.00 Å, half of Mn1–Mn2 at 3.60 Å and none of Mn2–Mn2 at 4.14 Å, −40; all of Mn1–Mn1 at 2.79 Å, all of Mn2–Mn2 at 2.94 Å, none of Mn1–Mn1 at 3.00 Å, half of Mn1–Mn2 at 3.60 Å and all of Mn2–Mn2 at 4.14 Å, −40; parallel, 0. With each relaxed and with the full k-points, this state lies 58 meV per Mn below parallel spins. The list leaves out further states, from −39 up.", "This order shifts atoms by up to 0.01 Å, which is averaged out in the structure above.", "Band gap (revPBE+D3): 0.92 eV, indirect. The least direct gap is 0.94 eV. That is in the zone of the magnetic cell, which is twice as large as the crystal's primitive cell and folds its bands. Spin–orbit coupling, which is left out, may narrow or close this gap. In our tests on 266 insulators with bismuth, pooled over methods from PBE and r²SCAN to hybrids and G₀W₀, it took 0.45 eV off the gap in the median, and up to 1.7."], "on_the_method": {"caveats": ["D3's coefficients for Mn aren't steady in this crystal. As its lengths go from 85% to 102%, their change moves D3's energy by 9.0 meV per atom, by the program s-dftd3. In our tests of HSE06+D3, crystals in which it moved by over 8 meV per atom typically came out 2% larger in volume than in r²SCAN+rVV10, and others 3% smaller. So this cell and its energy may be false.", "D3's coefficients change steeply with this crystal's size, which may have given it a false cell, energy, modulus or magnetic order."]}}, "run_times": {"this_calculation": ["The learned potential PET-OMat, first guess at the structure, which DFT may not use (32 atoms): 13 s on 4 vCPUs (AMD EPYC).", "revPBE+D3 single point, 32 runs (32 atoms, spin-polarised): from 24 s (24 k-points) to 75 s (36 k-points, light settings) on 4 vCPUs (AMD EPYC), summing to 23 min.", "revPBE+D3 single point, 29 runs (spin-polarised): from 13 s (32 atoms, 54 k-points, light settings) to 95 s (64 atoms, 75 k-points) on 16 vCPUs, summing to 15 min.", "revPBE+D3 relaxation, 7 runs (spin-polarised): from 24 s (32 atoms, 48 k-points, 6 steps) to 1.7 min (64 atoms, 36 k-points, 6 steps) on 16 vCPUs, summing to 4.8 min.", "revPBE+D3 single point with band energies, 2 runs (64 atoms, 75 k-points, spin-polarised): 1.8 min (bands at 16 k-points) and 2.7 min (bands at 52 k-points) on 16 vCPUs (AMD EPYC).", "s-dftd3, D3 dispersion energies at several volumes (32 atoms): 1 s on 4 vCPUs (AMD EPYC).", "Together these used 8.0 vCPU-hours."]}}